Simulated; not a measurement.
{"formula": "Pt2In2O7", "space_group": "Fd-3m", "property": "large polarons", "method": {"name": "r²SCAN, by Fröhlich's model and Feynman's solution of it, from the band masses, the Born charges and the vibrations at Γ", "program": "dft", "known_error": "In our tests on six simple semiconductors and halides, the electrons' coupling lay within 20% of the value that follows from measurements in five (listed by Devreese, arXiv:cond-mat/0004497) and was half of it in CuCl (whose measured phonon we took from memory), and holes, edges of d or f bands and compounds of Pb, Bi or Po weren't tested."}, "notes": ["Spin–orbit coupling is left out. Where an edge is made of the levels of Pt or In, other than s levels, it can change that carrier's mass severalfold, and the other values change with the mass.", "Masses are in electron masses, at the polar phonons' energy from each band edge, and α is the Fröhlich coupling. The model leaves out short-range forces, which can trap a carrier whatever its α.", "Here k is in the reciprocal vectors of the cell that is given.", "The remaining notes are on the crystal's structure and ground state.", "In our tests on compounds of Rh, Ir, Pd, Pt or Au with oxygen or a halogen, the gap in r²SCAN was typically 30 to 50% narrower than HSE06's, which may itself be too wide.", "With spin–orbit coupling a gap in r²SCAN is usually too narrow, so it needn't be nearer the real one than the gap without."], "values": {"electron_frohlich_coupling": 0.899, "electron_polaron_binding_meV": 36, "electron_polaron_mass_m_e": 0.48, "hole_frohlich_coupling": 2.12, "hole_polaron_binding_meV": 86, "hole_polaron_mass_m_e": 3.9, "mean_longitudinal_polar_phonon_meV": 39}, "structure": {"origin_choice": 2, "cell": {"a": 9.993}, "sites": [["Pt", "16c", 0, 0, 0], ["In", "16d", 0.5, 0.5, 0.5], ["O", "8b", 0.375, 0.375, 0.375], ["O", "48f", 0.3426, 0.125, 0.125]], "relaxed_in": "r²SCAN", "starting_structure": "a calculated one from the Materials Project"}, "ground_state": {"method": "r²SCAN", "program": "dft", "energy_above_hull_meV_per_atom": 0, "magnetic_order": "none"}, "notes_on_the_results": {"notes": ["ε∞ is 6.79 and ε₀ is 13.1, and 1/ε∞ − 1/ε₀, as a mean over directions, is 0.0710. The longitudinal polar modes that screen most lie between 18 and 90 meV. One mean stands for them only roughly.", "Electrons, at Γ: the conductivity mass is 0.41, and α uses ⟨√m⟩² = 0.41. Summed over the polar modes, α is 0.90, and with a mean phonon of 39 meV the length √(ħ/2mω) is 15.3 Å. The polaron is bound by 35.8 meV, and its mass is 0.48. Another valley at a point near k = (0.94, 0, 0), 0.09 eV further from the gap, is left out.", "Holes, at Γ: the conductivity mass is 2.6, and α uses ⟨√m⟩² = 2.3, over 3 bands. Summed over the polar modes, α is 2.12, and with a mean phonon of 39 meV the length √(ħ/2mω) is 6.5 Å. The polaron is bound by 86.1 meV, and its mass is 3.9. The bands' mixing, which is left out, would make the polaron heavier."]}, "run_times": {"this_property": ["r²SCAN DFPT Γ-point phonons, permittivity and Born charges with their ground state (22 atoms, 4×4×4 k-mesh, further k-points of its own for the field's response): 10 min on 4 vCPUs (AMD EPYC 7R43).", "r²SCAN single point with band energies, 4 runs (22 atoms, 4×4×4 k-mesh): from 7 s (bands at 6 k-points) to 22 s (bands at 9 k-points) on 4 vCPUs, summing to 51 s.", "Together these used 44 vCPU-minutes."]}}